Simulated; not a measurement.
{"formula": "Ba5AgSi2", "space_group": "I4/mcm", "property": "magnetic ground state among collinear orders", "method": {"name": "r²SCAN", "program": "dft", "known_error": "On metals with no moment on V to Ni or in an f shell in our tests, it told rightly whether a magnet has a net moment or is an antiferromagnet in 4 of 7, gave moments to 7 of 18 that have no magnetic order, and made weak magnets' moments several times too large. Its competing phases and elements may have used any of our builds. Put on one zero, their energies agreed within 0.13 meV per atom in nine of ten, but about one magnetic run in fifty ended in another state."}, "caution": "Some of these results are doubtful; see the notes after them.", "structure": {"cell": {"a": 8.562, "c": 17.257}, "sites": [["Ba", "4c", 0, 0, 0], ["Ba", "16l", 0.1765, 0.6765, 0.1361], ["Ag", "4a", 0, 0, 0.25], ["Si", "8h", 0.3985, 0.8985, 0]], "relaxed_in": "r²SCAN", "starting_structure": "a calculated one from the Alexandria database"}, "values": {"magnetic_order": "ferromagnetic", "kind_of_order_is_decided_in_this_method": false, "net_moment_μB_per_formula_unit": 0.46, "magnetisation_T": 0.017, "spin_polarisation_at_fermi_level_percent": -22, "list_of_orders": [{"order": "parallel spins", "energy_meV_per_magnetic_atom": 0}, {"order": "no moments", "energy_meV_per_magnetic_atom": 3.2}]}, "ground_state": {"method": "r²SCAN", "program": "dft", "energy_above_hull_meV_per_atom": 51}, "notes_on_the_results": {"notes": ["By their coarse meshes of k-points, the list's energies can be several meV off.", "The polarisation is averaged over about 0.1 eV, and is negative since it favours the minority spin.", "The magnetic order is undecided, since the lowest states are too close to rank with confidence. One of them has no moments, and the values are for another. The moment lies between the atoms. DFT often gives a metal weak moments that the real one lacks, so this one's may not be real.", "No state is clearly lower than this one, of those found from seven collinear starts. The list's distances and energies, per magnetic atom, are from rougher runs with fewer k-points, on the structure relaxed from parallel spins. With the two compared states relaxed and with the full k-points, the best other state lies 3.6 meV per magnetic atom higher. Most of the moment lies outside the spheres of the atoms that count as magnetic, so these energies aren't couplings between those atoms' spins. One rougher run, whose opposed spins are slight within the atomic spheres, ended 1.3 meV per magnetic atom below parallel spins, and isn't counted among the other states. The atoms that count as magnetic here are 4/5 of the Ba."]}}